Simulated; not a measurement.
{"formula": "AgBiF4", "space_group": "P4/mmm", "property": "Seebeck coefficient against doping and temperature", "of": {"carriers": "electrons"}, "method": {"name": "Boltzmann equation at a constant relaxation time, on r²SCAN's bands with spin–orbit coupling", "program": "The DFT code and BoltzTraP2 26.3.1", "known_error": "In our only tests with gaps over 1 eV in r²SCAN, on three oxides and TiCoSb, whose gaps reach 2.2 eV, it fell short of all 14 measured coefficients, typically by a third."}, "notes": ["BoltzTraP2 interpolated the bands from 88 k-points that symmetry leaves distinct, and misses further points near the edges by about 1 meV.", "Each mass is that of one parabolic band with as many electrons and the same conductivity or Seebeck coefficient.", "The values without an axis are for grains of all orientations side by side.", "While one sign of carrier conducts, the coefficient depends on how the relaxation time changes with energy, and not on its length. The second set of values has scattering in proportion to the density of states, which in doped crystals missed measurements by more, nearly always falling short, and sometimes had the wrong sign.", "The highest power factor is sought among the dopings of 10¹⁷ to 10²¹ per cm³ that give the coefficient the carriers' own sign, and leave the Fermi level within 0.5 eV of the gap.", "Doping only moves the Fermi level in the static crystal's bands, which is crude at 10²¹ per cm³. Phonon drag and polarons are left out, and whether the crystal can be so doped or so heated isn't calculated.", "The remaining notes are on the crystal's structure and ground state.", "r²SCAN puts Cu's and Ag's filled d levels too high, so such a compound's gap is typically 1 to 2 eV too narrow, and can close.", "With spin–orbit coupling a gap in r²SCAN is usually too narrow, so it needn't be nearer the real one than the gap without."], "caution": "Some of these results are doubtful; see the notes after them.", "values": {"net_doping_per_cm3": [1e+18, 1e+19, 1e+20, 1e+21], "seebeck_coefficient_microvolt_per_K": {"300 K": [-423, -231, -79, null], "600 K": [-514, -318, -140, null], "900 K": [-568, -370, -184, null]}, "seebeck_coefficient_with_scattering_by_density_of_states_microvolt_per_K": {"300 K": [-373, -186, -51, null], "600 K": [-464, -269, -99, null], "900 K": [-515, -319, -136, null]}, "seebeck_coefficient_by_axis_microvolt_per_K": {"a": {"300 K": [-423, -231, -79, null], "600 K": [-514, -318, -140, null], "900 K": [-568, -371, -185, null]}, "c": {"300 K": [-423, -230, -78, null], "600 K": [-513, -316, -138, null], "900 K": [-565, -367, -180, null]}}, "conductivity_over_relaxation_time_1e18_per_ohm_m_s": {"300 K": [0.049, 0.49, 4.7, null], "600 K": [0.047, 0.47, 4.6, null], "900 K": [0.046, 0.46, 4.4, null]}, "conductivity_over_relaxation_time_by_axis_1e18_per_ohm_m_s": {"a": {"300 K": [0.057, 0.57, 5.5, null], "600 K": [0.056, 0.55, 5.4, null], "900 K": [0.054, 0.53, 5.2, null]}, "c": {"300 K": [0.033, 0.32, 3.1, null], "600 K": [0.031, 0.31, 3.0, null], "900 K": [0.03, 0.3, 2.9, null]}}, "fermi_level_above_the_conduction_band_bottom_eV": {"300 K": [-0.06, 0.01, 0.13, null], "600 K": [-0.18, -0.06, 0.11, null], "900 K": [-0.32, -0.14, 0.08, null]}, "conductivity_mass_in_electron_masses": {"300 K": [0.57, 0.58, 0.6, null], "600 K": [0.59, 0.6, 0.62, null], "900 K": [0.62, 0.62, 0.64, null]}, "seebeck_mass_in_electron_masses": {"300 K": [0.58, 0.58, 0.59, null], "600 K": [0.59, 0.59, 0.59, null], "900 K": [0.59, 0.59, 0.6, null]}, "highest_power_factor_over_relaxation_time_1e10_W_per_m_K2_s": {"300 K": 3.2, "600 K": 8.9, "900 K": 16}, "doping_at_that_power_factor_per_cm3": {"300 K": 4e+19, "600 K": 1e+20, "900 K": 2e+20}, "seebeck_coefficient_at_that_power_factor_microvolt_per_K": {"300 K": -135, "600 K": -134, "900 K": -138}, "gap_of_these_bands_eV": 1.92}, "structure": {"cell": {"a": 3.957, "c": 5.816}, "sites": [["Ag", "1a", 0, 0, 0], ["Bi", "1d", 0.5, 0.5, 0.5], ["F", "4i", 0, 0.5, 0.2734]], "relaxed_in": "r²SCAN", "starting_structure": "a calculated one, made by putting other elements into a structure from the Materials Project or the Crystallography Open Database and relaxing it with the learned potential PET-OMat"}, "ground_state": {"method": "r²SCAN", "program": "dft", "energy_above_hull_meV_per_atom": 19, "magnetic_order": "none"}, "notes_on_the_results": {"notes": ["The bands have a gap of 1.92 eV, against a gap of 2.41 eV without spin–orbit coupling.", "Within 0.3 eV of their bottom, the conduction bands have minima at Z (one valley). Valleys with a barrier of under 15 meV between them count as one.", "A null Seebeck coefficient at one doping is where the Fermi level would lie over 0.5 eV beyond the gap, which wasn't calculated."]}, "run_times": {"this_property": ["r²SCAN+SOC single point with band energies, 3 runs (6 atoms, 96 k-points): from 11 s (bands at 19 k-points) to 17 s (bands at 50 k-points) on 4 vCPUs (AMD EPYC), summing to 40 s.", "BoltzTraP2, band interpolation and Boltzmann transport (6 atoms, 6 bands, 88 irreducible k-points): 6 s on 4 vCPUs (AMD EPYC).", "BoltzTraP2, band interpolation and search for valleys (6 atoms, 6 bands, 88 irreducible k-points): 3 s on 4 vCPUs (AMD EPYC).", "Together these used 3.3 vCPU-minutes."]}}